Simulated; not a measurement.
{"formula": "Sr2YGaTe5", "space_group": "Cmc2_1", "property": "spin–orbit splittings at the band edges", "method": {"name": "r²SCAN with spin–orbit coupling", "program": "dft", "known_error": "In our tests on 11 semiconductors with no atom heavier than tellurium, r²SCAN's split-off energies were typically 5% under the measured ones (in Carrier and Wei, arXiv:cond-mat/0403409), while its gaps are usually too narrow, and its spin splittings have had only one test against measurement (Sakano et al., arXiv:1205.3005)."}, "notes": ["The bands, and so the gap, were made self-consistent with spin–orbit coupling, with no atom moved.", "Coordinates of k are in the reciprocal axes of the conventional cell.", "The remaining notes are on the crystal's structure and ground state.", "Without spin–orbit coupling, a narrow gap in r²SCAN+rVV10 of a compound of Sb, Te, Hg or Tl can be too wide as well as too narrow.", "With spin–orbit coupling a gap in r²SCAN+rVV10 is usually too narrow, so it needn't be nearer the real one than the gap without."], "structure": {"cell": {"a": 4.355, "b": 19.865, "c": 13.715}, "sites": [["Sr", "4a", 0, 0.1194, 0], ["Sr", "4a", 0, 0.1249, 0.3582], ["Y", "4a", 0, 0.2048, 0.6582], ["Ga", "4a", 0, 0.4404, 0.2521], ["Te", "4a", 0, 0.0438, 0.6399], ["Te", "4a", 0, 0.2937, 0.0055], ["Te", "4a", 0, 0.3134, 0.319], ["Te", "4a", 0, 0.3555, 0.6774], ["Te", "4a", 0, 0.4981, 0.9167]], "relaxed_in": "r²SCAN+rVV10", "starting_structure": "a calculated one from the Alexandria database"}, "values": {"r²SCAN_gap_without_the_coupling_eV": 0.88, "r²SCAN_gap_with_the_coupling_eV": 0.64, "valence_top_at": "near k = (0.01, 0, 0)", "conduction_bottom_at": "near k = (0.01, 0, 0)", "valence_spin_splitting_meV": 0, "valence_spin_splitting_coefficient_α_eV_Å": 0.11, "conduction_spin_splitting_meV": 14, "conduction_spin_splitting_coefficient_α_eV_Å": 0.71}, "ground_state": {"method": "r²SCAN+rVV10", "program": "dft", "energy_above_hull_meV_per_atom": 9, "magnetic_order": "none"}, "notes_on_the_results": {"notes": ["Without the coupling, the valence edge at Γ has three levels within 58 meV. With it, the second pair of levels there lies 67 meV lower than the first, and the third 428 meV lower. The closest fit to one threefold level has a split-off energy of 391 meV. That doesn't count as a value, since without the coupling another level lies 384 meV lower, and the coupling here may be strong enough to mingle the two.", "Without the coupling, the conduction edge isn't a threefold level that lies clear of the other bands, so it gets no split-off energy.", "Spins at the valence edge: the band's two branches lie within 1 meV of each other. Near Γ they part by 2αk, with a linear coefficient α of 0.11 eV Å across [0 0 1] and next to nothing along it. The spins circle round the point at right angles to k, in Rashba's pattern. Their component along any one axis makes up at most 62% of their squared length, with each direction of k weighted by its splitting squared. But the spin–orbit field that splits the branches keeps less to one axis than the spins do, since they follow it more fully along some axes than along others. The field's share, which is the largest α² over the sum of α² along α's three principal axes, is 53%, and counts as the overall share. Rashba's pattern makes up 98% of the spins' squared length, with the same weights.", "Spins at the conduction edge: the band's two branches lie 14 meV apart. The edge lies 0.010 Å⁻¹ from Γ, where time reversal makes them meet, and 4.0 meV lower than the band there. Near Γ they part by 2αk, with a linear coefficient α of 0.71 eV Å along [1 0 0], 0.11 along [0 1 0], and next to nothing at right angles to both. The spins keep mostly to one axis, along [0 1 0]. Their component along it makes up 98% of their squared length, with each direction of k weighted by its splitting squared. Rashba's pattern makes up 65% of the spins' squared length, with the same weights."]}, "run_times": {"this_property": ["r²SCAN single point, 2 runs (18 atoms): 24 s (20 k-points) and 51 s (80 k-points) on 4 vCPUs (AMD EPYC).", "r²SCAN single point with band energies, 2 runs (18 atoms, 80 k-points): 26 s (bands at 16 k-points) and 43 s (bands at 66 k-points) on 16 vCPUs (AMD EPYC).", "r²SCAN+SOC single point with band energies (18 atoms, 24 k-points, with a search for the band edges over many further k-points): 2.4 min on 16 vCPUs (AMD EPYC).", "Together these used 62 vCPU-minutes."]}}